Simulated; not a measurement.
{"formula": "Ag3NSeO3", "space_group": "R3c", "property": "point defect", "of": {"defect": "Si on N's site"}, "method": {"name": "r²SCAN supercell at one k-point, searched from several starting structures in PBEsol, corrected for its size, and set against HSE06's band edges", "program": "VASP 6.6.1, with our DFT code for the band edges and the permittivity, and pydefect 0.10.1 for the correction", "known_error": "Twenty-four acceptors' levels were 0.26 eV from measured ones on average, and mostly too deep; formation energies were 0.5 eV off for Schottky and Frenkel pairs, nearly all in halides, and a like calculation of neutral oxygen vacancies was 0.8 eV off."}, "notes": ["Charges from +1 to −1 were calculated, in a supercell of 64 atoms whose images lie 10.5 Å apart. There, at one mean-value k-point, away from Γ, VASP relaxed eleven defect structures with PBEsol, and then, with r²SCAN, the best at each charge that the defect held. A relaxation stops, often at its first step in the second functional, once it is predicted to gain under 4 meV more in the first or 8 meV in the second, and that gain is counted. One that runs out of steps may have up to 50 meV left. The size correction (after Kumagai and Oba) uses a static permittivity of 8.1 to 10.6 by axis.", "Only the nearest neighbours are listed, so longer bonds may be left out.", "The remaining notes are on the crystal's structure and ground state.", "r²SCAN puts Cu's and Ag's filled d levels too high, so such a compound's gap is typically 0.8 to 1.5 eV too narrow, and can close."], "caution": "Some of these results are doubtful; see the notes after them.", "structure": {"cell": {"a": 8.462, "c": 11.555}, "sites": [["Ag", "18b", 0.0609, 0.2614, 0], ["N", "6a", 0, 0, 0.068], ["Se", "6a", 0, 0, 0.2174], ["O", "18b", 0.0733, 0.2086, 0.2726]], "relaxed_in": "r²SCAN", "starting_structure": "a measured one from the Crystallography Open Database"}, "values": {"stable_charges": null, "transition_levels": null, "formation_energy_with_fermi_level_at_valence_band_top_eV": null, "formation_energy_with_fermi_level_in_mid_gap_eV": null}, "ground_state": {"method": "r²SCAN", "program": "our DFT code", "energy_above_hull_meV_per_atom": 327, "magnetic_order": "none"}, "notes_on_the_results": {"notes": ["The band edges are HSE06's, by our DFT code, 1.9 eV apart. Aligned by the mean electrostatic potential, HSE06's valence-band top lies 0.63 eV below r²SCAN's, and its conduction-band bottom 0.30 eV above r²SCAN's, whose gap is 0.93 eV with the supercell's settings. Unless it is said below, a deep level stays put while those edges move, so its depth changes by that edge's shift.", "The defect's levels aren't settled, since at a charge of +1, 0 and −1 the whole cell rearranged. Started from the same rearrangement, the perfect supercell gains nothing that matters in PBEsol, so the rearrangement is the defect's own, and reaches too far for this cell.", "The study goes on without counting those runs of the defect, so none of the numbers below is settled. That leaves no calculated state at a charge of +1 and 0, though one there may be stable. It may lie far lower, so any formation energy below may be far too high, and any charge beyond those that were calculated is a guess. As the Fermi level rises through the gap, the defect's charge goes from 0 to −1. (0/−1) isn't settled: at a charge of 0, a state that holds its hole may be missing. It isn't known whether the defect can turn positive.", "At a charge of −1, it has 3 Ag at 2.34 Å and 1 Se at 2.40 Å, where N had 1 Se at 1.73 Å and 3 Ag at 2.15 Å, and lies 0.7 Å off the site.", "Formation energy, not settled: 7.69 eV with the Fermi level in mid-gap (8.37 eV or less at the valence-band top and 6.77 eV at the conduction-band bottom), with chemical potentials, counted from the elements at 0 K, of −7.09 eV for Si and 0.00 eV for N, in equilibrium with solid Ag₂SeO₃ from the Materials Project, solid Ag₂Se from the Materials Project and solid SiO₂ from the Materials Project. By these energies the crystal can't form from N₂ and O₂ at 1000 K and 1 bar (−1.03 eV for N and −1.10 eV for O), so, of the growths that its competing phases allow, the one that needs the least of those gases is taken, whether or not it is the best. These energies put the crystal 325 meV per atom above its competing phases of other formulas, so it is taken as level with them, which narrows the chemical potentials' range or fixes them.", "At a charge of +1, 0 and −1 at least one starting structure didn't settle, or rearranged the whole cell, and is left out. Not every starting structure settled in the search for a distortion that traps a hole at a charge of −1, so a lower state at a charge of 0 may have been missed.", "These further numbers aren't settled. States at a charge of +1, 0 and −1 aren't counted, since the whole cell rearranged. If they are counted, then by r²SCAN's own states, at +1, 0 and −1, the metastable (0/−1) lies 0.24 eV below the conduction-band bottom, the charge is +1 throughout the gap, the uncounted state at a charge of 0 misses being stable by 1.16 eV and the uncounted state at a charge of −1 misses being stable by 0.92 eV. The formation energy in mid-gap is then 3.55 eV, under the conditions of growth that favour the defect most. At a charge of 0 the search for a trapped hole found one that is bound by 1.05 eV, but without the hole that structure relaxes in PBEsol to 0.17 eV below the counted one at −1. The distortion that traps the hole costs 0.32 eV, so that its light would peak at 0.49 eV."]}, "run_times": {"this_property": ["Our DFT code, r²SCAN single point (16 atoms, 50 k-points): 12 s on 4 vCPUs (AMD EPYC).", "Our DFT code, HSE06 single point (16 atoms, 80 k-points): 56 s on 16 vCPUs (AMD EPYC).", "Our DFT code, r²SCAN single point with band energies (16 atoms, 108 k-points, bands at 4 k-points): 10 s on 4 vCPUs (AMD EPYC).", "Our DFT code, r²SCAN DFPT Γ-point phonons, permittivity and Born charges with their ground state (16 atoms, 108 k-points, further k-points of its own for the field's response): 1.9 min on 16 vCPUs (AMD EPYC).", "pydefect, finite-size charge corrections, 19 runs: 2 to 3 s each on 4 vCPUs, summing to 44 s.", "Its runs, timed or not, include those on the perfect crystal, and any on an element, but not those behind its hull of competing phases."]}}